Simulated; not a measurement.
{"fragment": "O", "formula": "O", "covered_by": "Br*, 7 in the cell, or 6.2 a nm²", "face": "Mo(110)", "about": "Part of a network of reactions for the thermal atomic layer deposition of Mo on itself. The slab was cut from the crystal at rev-vdW-DF2's lattice (a = 3.149 Å), and is 6.7 Å thick, with its lowest 50% of atoms held. In rev-vdW-DF2's tests of this slab with Cl, CO and an adatom, a finer k-mesh than the energies' moved an energy of adsorption by up to 0.03 eV (1.5%), a wider cell (where the site was the same) by 0.02 eV (0.8%), and more held layers by 0.02 eV (0.9%), where the percentages are of those energies' mean size. ", "method": "Plane-wave PAW DFT in our DFT code. rev-vdW-DF2 made the structures and vibrations, from starts that learned potentials proposed, and r²SCAN+rVV10, optB88-vdW and RPBE are single points on those structures. optB88-vdW is close kin to rev-vdW-DF2, so their agreement shows little. RPBE has no dispersion, so it binds large fragments too weakly, to the slab and to each other. A star marks what is adsorbed. Energies are electronic, with no zero-point energy unless they say so. PET-MAD ran with D3 dispersion. The slab is Mo64, with its lowest 32 atoms held, in a cell of 1.12 nm² by 22.5 Å, with a dipole correction. Its k-mesh is 2×2 shifted for structures and 3×3 for energies, which are extrapolated from a Gaussian smearing of 0.2 eV. Each energy had a search for lower electronic states. rev-vdW-DF2's also tested for a magnet, and the other methods have spin only where it found one. In a bond or a structure the slab's atoms are marked (s) and the layer's (l), and z is from the slab's highest atom under the layer alone. Atoms count as bonded within 1.22 times the sum of their covalent radii plus 0.1 Å, and hollows of different stacking aren't told apart. Wavenumbers are with the slab held still, so by the reduced mass the stretch of a bond to one of its atoms is too low, by up to about half where that atom is much the lighter. The layer is held still too, so the stretch of a heavy atom's bond to one of its light atoms can be several times too low. The layer's copies are spectators, and whatever the equation names is added to them. Every structure has that same count, which stay whole on the slab but are arranged anew, and its energy is taken against the layer alone, as its own search arranged it, which needn't be the lowest way. What is added can squeeze the spectators into the rest of a small cell, which can cost more than on a wide face at this coverage. Only a metal atom that is added, bare or in a complex, may bond to spectators, and not if one of its ligands is their like. Any other bond to one counts as another species, and so as another step. Whether such a layer would form, or last at a process's temperature, isn't tested here.", "the_layer_alone_in_rev-vdW-DF2": {"copies_by_their_bonds": {"Br to 3 Mo": 6, "Br to 4 Mo": 1}}, "known_errors": ["Against 9 binding energies of H, O and small molecules on Ru, Rh and Ir, derived from measurements, the mean absolute error was 0.33 eV (29% of the mean size) in rev-vdW-DF2, 0.49 (43%) in r²SCAN+rVV10, 0.33 (29%) in optB88-vdW and 0.29 (25%) in RPBE. In rev-vdW-DF2, all of them were too strong. RPBE's error is mostly that of NH₃ and two alkanes, which it binds too weakly or not at all. In rev-vdW-DF2, 7 differences between them of over 0.2 eV (0.61 on average) were 25% off, and 100% had the right sign. So rev-vdW-DF2 missed our pass mark (0.2 eV and 25%, with differences under 50% off and 85% right in sign). Trends between faces are barely tested. No measured case had a halogen, a precursor or a large ligand, or was on Mo or a compound.", "That check is of clean faces. Among spectators only two values were checked, water's binding among O on Ru and CO's barrier to burning among O on Rh (with 0.44 of a layer, against the measured 0.5), and the mean absolute error was 0.18 eV (20% of the mean size) in rev-vdW-DF2, 0.33 (37%) in r²SCAN+rVV10, 0.18 (21%) in optB88-vdW and 0.27 (30%) in RPBE. These are too few for a pass.", "A lower arrangement may exist. A fragment that is no step's reactant has seldom had such a start.", "Of 161 random states and tops on covered faces, a search twice as long from another seed found one lower by over 0.1 eV for 29 (18%), by 1.12 eV at most, and only a higher one for 25. It found one for 1 of the 2 that had none.", "In 14 random cases with no spin in the narrower cells, VASP's r²SCAN+rVV10 gave the saddles' heights over their two ends within 0.008 eV of this program's on average (1.0% of their mean size), and 0.04 eV at worst."], "search": "The learned potential PET-MAD relaxed 56 starts, and then 32 changes to the lowest. Another learned potential relaxed the lowest again. DFT relaxed 4 of the proposed structures.", "reaction": "H2O(g) → O* + H2(g)", "its_energy_eV": {"covered": {"rev-vdW-DF2": -1.57, "r²SCAN+rVV10": -1.64, "optB88-vdW": -1.67, "RPBE": -1.14, "range": "0.53 eV, 35% of their mean size (0.10 eV without RPBE)", "signs": "agree"}, "clean": {"rev-vdW-DF2": -1.82, "r²SCAN+rVV10": -1.92, "optB88-vdW": -1.91, "RPBE": -1.41}}, "rise_from_the_clean_face_eV": {"rev-vdW-DF2": 0.25, "r²SCAN+rVV10": 0.27, "optB88-vdW": 0.24, "RPBE": 0.27, "range": "0.03 eV, 12% of their mean size (0.03 eV without RPBE)", "signs": "agree"}, "in_rev-vdW-DF2": {"bonded": "O to 3 Mo", "bonded_on_the_clean_face": "O to 3 Mo", "bonds_to_the_slab_Å": {"O1–Mo(s)": [2.05, 2.06, 2.06]}, "bader_charge_e": -1.07, "work_function_eV": {"the_layer_alone": 4.38, "with_it": 4.47}, "wavenumbers_cm-1": "297 363 492", "to_the_nearest_spectators_Å": ["O1–Br(l) 3.60", "O1–Br(l) 3.60", "O1–Br(l) 4.30"], "structure_Å": "O1 0.00 0.00 1.10; Mo(s) -0.38 -1.67 -0.03; Mo(s) -1.30 0.92 -0.18; Mo(s) 1.45 0.92 -0.03; Br(l) -0.46 -3.44 2.06; Br(l) 3.09 1.58 2.06; Br(l) 3.42 -2.42 2.05"}, "run_times": ["a search for a fragment's layers with the learned potential PET-MAD (78 atoms): 1,186 s on 16 vCPUs (AMD EPYC).", "anneals by molecular dynamics, and relaxations with a learned potential, and not DFT (71 atoms): 87 s on one shared H100.", "relaxations with a learned potential, and not DFT, 2 runs (71 to 72 atoms): 1 s each on one shared H100.", "rev-vdW-DF2 relaxation of a slab in our DFT code, 8 runs (71 to 72 atoms): 37 to 82 s each on 16 vCPUs (AMD EPYC, Intel Xeon).", "rev-vdW-DF2 single point on a slab in our DFT code, with a search for lower electronic states, 3 runs (71 to 72 atoms): 21 to 399 s each on 16 vCPUs (AMD EPYC, Intel Xeon).", "a search for a fragment's poses with the learned potential PET-MAD (65 atoms): 39 s on 16 vCPUs (AMD EPYC).", "a search for a fragment's poses among spectators with the learned potential PET-MAD (72 atoms): 301 s on 16 vCPUs (AMD EPYC).", "r²SCAN+rVV10 single point on a slab in our DFT code, with a search for lower electronic states, 2 runs (71 to 72 atoms): 138 to 200 s each on 16 vCPUs (AMD EPYC, Intel Xeon).", "optB88-vdW single point on a slab in our DFT code, with a search for lower electronic states, 2 runs (71 to 72 atoms): 43 to 113 s each on 16 vCPUs (AMD EPYC, Intel Xeon).", "RPBE single point on a slab in our DFT code, with a search for lower electronic states, 2 runs (71 to 72 atoms): 32 to 49 s each on 16 vCPUs (AMD EPYC, Intel Xeon).", "rev-vdW-DF2 force constants of an adsorbate by finite differences in our DFT code (72 atoms): 200 s on 16 vCPUs (Intel Xeon)."]}